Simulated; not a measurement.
{"formula": "BaBiO3", "space_group": "P2_1/c", "property": "lattice thermal conductivity", "of": {"temperature_K": 300}, "method": {"name": "the phonons' Boltzmann equation with three-phonon, four-phonon and isotope scattering, and wave-like tunnelling between branches, on forces from r²SCAN", "program": "The DFT code, phono3py 4.13 and FourPhonon 1.3, with our own scripts for the force constants", "known_error": "In our test of r²SCAN near 300 K on 7 crystals with such strongly damped phonons, it was typically a factor of 1.4 from the measured value, and mostly too low."}, "notes": ["The conductivity is a mean over directions, for the perfect lattice as it is at 0 K, whether or not that survives to this temperature.", "The force constants were fitted to the forces in 70 randomly displaced supercells, with Born charges found by perturbation theory with r²SCAN.", "The strongest bonds set the cubic forces' share, which says little of a loosely held atom.", "The carriers' medians are weighted by the heat that each mode carries, and that of the free path needn't be the product of the other two. These medians follow whichever modes still carry the heat, so more scattering can raise them.", "Branches are counted from the lowest at each wavevector.", "The phonons' mesh has 405 wavevectors, and a listed mode's share of the heat is that of all its equivalent wavevectors together. The modes nearest Γ also stand for the longer waves that the mesh misses, so their shares, and those of the lowest frequencies, depend on the mesh. The four-phonon rates are sampled at random, so the lifetime and share of a mode that is scattered mostly that way can be far off.", "Tunnelling between branches is in the conductivity, and is left out of the shares of the heat and of the medians.", "The grains' walls are taken to scatter every phonon. The values by axis within one grain have the bulk crystal's tunnelling.", "An element's sites are numbered in the order in which the structure lists them.", "Wavevectors q are in the reciprocal axes of the conventional cell.", "The vibrations are calculated without spin–orbit coupling, which can shift them with such heavy atoms."], "caution": "Some of these results are doubtful; see the notes after them.", "values": {"conductivity_W_per_m_K": 1.2, "conductivity_by_axis_W_per_m_K": {"a": 1.3, "b": 1.2, "c": 1.2}, "isotopically_pure_conductivity_W_per_m_K": 1.2, "conductivity_in_100_nm_grains_W_per_m_K": 1.2, "conductivity_by_axis_within_one_100_nm_grain_W_per_m_K": {"a": 1.3, "b": 1.2, "c": 1.1}, "frequency_below_which_heat_is_carried_in_100_nm_grains_cm-1": {"50%": 94, "90%": 399}, "percent_of_heat_by_the_lowest_three_branches_in_100_nm_grains": 28, "lattice_thermal_diffusivity_mm2_per_s": 0.56, "isochoric_heat_capacity_MJ_per_m3_K": 2.21, "heat_carriers": {"median_free_path_nm": 1.3, "median_speed_km_per_s": 1.8, "median_lifetime_ps": 1.2, "percent_of_heat_capacity_that_carries_half_the_heat": 8.7}, "frequency_below_which_heat_is_carried_cm-1": {"50%": 90, "90%": 395}, "percent_of_heat_by_frequency_cm-1": {"0 to 50": 31, "50 to 100": 25, "100 to 150": 13, "150 to 200": 3, "200 to 250": 2, "250 to 300": 4, "300 to 350": 3, "350 to 400": 9, "400 to 450": 6, "over 450": 3}, "percent_of_heat_by_branch": {"1": 11, "2": 15, "3": 4, "4": 8, "5": 2, "6": 2, "7 to 60": 58}, "modes_that_carry_the_most_heat": [{"branch": 2, "at": "q = (0, 0, 1/5)", "equivalent_wavevectors": 2, "frequency_cm-1": 19, "speed_km_per_s": 2.5, "lifetime_ps": 27, "percent_of_heat": 2.7}, {"branch": 2, "at": "q = (1/9, 1/9, 0)", "equivalent_wavevectors": 4, "frequency_cm-1": 24, "speed_km_per_s": 2.5, "lifetime_ps": 9.2, "percent_of_heat": 1.5}, {"branch": 1, "at": "q = (0, 1/9, 0)", "equivalent_wavevectors": 2, "frequency_cm-1": 13, "speed_km_per_s": 2.2, "lifetime_ps": 16, "percent_of_heat": 1.1}, {"branch": 2, "at": "q = (0, 1/9, 1/5)", "equivalent_wavevectors": 4, "frequency_cm-1": 27, "speed_km_per_s": 2.7, "lifetime_ps": 5.2, "percent_of_heat": 1.0}, {"branch": 4, "at": "q = (0, 0, 1/5)", "equivalent_wavevectors": 2, "frequency_cm-1": 39, "speed_km_per_s": 4.3, "lifetime_ps": 3.2, "percent_of_heat": 0.9}, {"branch": 4, "at": "q = (0, 1/9, 1/5)", "equivalent_wavevectors": 4, "frequency_cm-1": 44, "speed_km_per_s": 3.7, "lifetime_ps": 2.4, "percent_of_heat": 0.9}, {"branch": 1, "at": "q = (1/9, 1/9, 0)", "equivalent_wavevectors": 4, "frequency_cm-1": 22, "speed_km_per_s": 2.3, "lifetime_ps": 5.9, "percent_of_heat": 0.8}, {"branch": 1, "at": "q = (1/9, 1/9, −1/5)", "equivalent_wavevectors": 4, "frequency_cm-1": 22, "speed_km_per_s": 2.4, "lifetime_ps": 5.5, "percent_of_heat": 0.8}], "heat_capacity_weighted_anharmonic_linewidth_percent_of_frequency": 6.9, "cubic_forces_at_classical_thermal_displacements_percent_of_harmonic": 20, "four_phonon_percent_of_heat_carrying_phonons_scattering": 21, "tunnelling_percent_of_conductivity": 40}, "measured": ["Measured on BaBiO3 (C2/m): thermal conductivity 1.6 W/(m K) (295 K).", "Measured on BaBiO3 (C2/m): thermal conductivity 1.8 W/(m K) (single crystal, 300 K, 3-omega method).", "Measured on BaBiO3 (C2/m): thermal conductivity 1.2 W/(m K) (polycrystal, 300 K, steady state)."], "structure": {"cell": {"a": 6.2, "b": 6.154, "c": 10.645, "beta": 125.31}, "sites": [["Ba", "4e", 0.243, 0.0103, 0.7491], ["Bi", "2a", 0, 0, 0], ["Bi", "2d", 0.5, 0, 0.5], ["O", "4e", 0.1871, 0.2455, 0.461], ["O", "4e", 0.2127, 0.7295, 0.4616], ["O", "4e", 0.3103, 0.0071, 0.2395]], "relaxed_in": "r²SCAN", "starting_structure": "a measured one from the Crystallography Open Database"}, "ground_state": {"method": "r²SCAN", "program": "dft", "energy_above_hull_meV_per_atom": 0, "magnetic_order": "none"}, "notes_on_the_results": {"notes": ["The conductivity would be 19% higher without four-phonon scattering, and unchanged in the relaxation-time approximation.", "Our own correction for the longest sound waves, which phono3py's mesh samples poorly, gives 4% of the conductivity.", "Tunnelling isn't calculated again for the mean values without four-phonon scattering, with one isotope of each element and in grains, but is held at 0.50 W/(m K).", "By the fitted force constants, the lowest optical mode at Γ is 29 cm⁻¹, with 58% of its kinetic energy on Ba and 42% on O (20% on O2 and 19% on O1); and the lowest mode of the waves that double the cell, at q = (0, 0, 1/2), is 30 cm⁻¹, moving the atoms mostly along b, with 54% of its kinetic energy on Ba, 25% on O (13% on O2 and 11% on O1) and 22% on Bi (12% on Bi2). Under 40 cm⁻¹ the fit can be off by tens of cm⁻¹, and can hide a weak instability.", "At 300 K its phonons are strongly damped. Heat then also shifts their frequencies, which is left out, and can change the value by a third or more.", "A separate calculation of its harmonic spectrum, by frozen waves, found no imaginary mode at its own wavevectors.", "The remaining notes are on the crystal's structure and ground state.", "In r²SCAN, a gap as narrow as this crystal's is often half the real one, or less."]}, "run_times": {"this_property": ["Drawing of randomly displaced supercells: 2 s on 4 vCPUs (AMD EPYC).", "r²SCAN single point, 74 runs: from 23 s (60 atoms, 18 k-points) to 3.6 min (100 atoms, 48 k-points) on 16 vCPUs, summing to 65 min.", "r²SCAN DFPT permittivity and Born charges with their ground state (20 atoms, 72 k-points, 384-point k-mesh for the density and further k-points of its own for the field's response): 3.6 min on 16 vCPUs (AMD EPYC).", "phono3py and FourPhonon, phonon Boltzmann transport with three-phonon scattering and randomly sampled four-phonon processes, after a fit of force constants to given forces (20 atoms, 405 three-phonon q-points): 5.5 min on 16 vCPUs (Intel Xeon).", "Together these used 20 vCPU-hours."]}}